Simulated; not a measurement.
{"formula": "ZnMo2O4", "space_group": "P1", "property": "refractive index and optical absorption", "method": {"name": "r²SCAN+U by independent particles, moved to HSE06's gap, without excitons, local fields, phonons or spin–orbit coupling", "program": "dft", "known_error": "We have no test on magnets, and in our tests on 54 other crystals with direct gaps over 1.2 eV, it missed the refractive index measured below the gap by 3% on average."}, "notes": ["In a magnet one shift for all transitions is crude, and those within an ion's own shell, which colour many such crystals, are missing.", "The onsets share the error of HSE06's gap. In our one test on a magnet of a 4d or 5d metal HSE06's gap was about 2 eV wider than the measured one, and in 44 magnetic insulators of 3d metals it missed by 0.7 eV on average.", "The remaining notes are on the crystal's structure and ground state.", "The gap in r²SCAN+U may be too narrow, but a U on Mo or W can also open a gap in a crystal that is really a metal.", "r²SCAN+U can choose the wrong magnetic order, or give one to a crystal that really has none."], "caution": "Some of these results are doubtful; see the notes after them.", "values": {"refractive_index_at_long_wavelengths": 2.27, "electronic_permittivity": 5.17, "refractive_index_at_589_nm": 2.37, "refractive_index_at_589_nm_by_polarisation": {"at 20° from c": 2.36, "at 53° from a": 2.37, "at 34° from b": 2.39}, "birefringence_at_long_wavelengths": 0.021, "birefringence_at_589_nm": 0.03, "abbe_number": null, "onset_of_direct_absorption_at_1_per_μm_eV": 3.11, "onset_above_band_gap_eV": 0.6, "onset_of_direct_absorption_at_10_per_μm_eV": 3.72, "direct_absorption_at_589_nm_per_μm": 0, "efficiency_of_an_ideal_solar_cell_0.5_μm_thick_by_direct_absorption_percent": 3.4}, "structure": {"cell": {"a": 6.098, "b": 6.139, "c": 15.323, "alpha": 85.02, "beta": 85.47, "gamma": 61.2}, "sites": [["Zn", "1a", 0, 0, 0], ["Zn", "1a", 0.0247, 0.0154, 0.2524], ["Zn", "1a", 0.2829, 0.2733, 0.9512], ["Zn", "1a", 0.3182, 0.3089, 0.5879], ["Zn", "1a", 0.3496, 0.3372, 0.3372], ["Zn", "1a", 0.6365, 0.6255, 0.6709], ["Mo", "1a", 0.0504, 0.5112, 0.126], ["Mo", "1a", 0.1091, 0.6211, 0.7955], ["Mo", "1a", 0.1271, 0.1249, 0.7965], ["Mo", "1a", 0.3378, 0.8186, 0.4632], ["Mo", "1a", 0.5264, 0.0235, 0.1269], ["Mo", "1a", 0.5312, 0.5289, 0.1303], ["Mo", "1a", 0.5863, 0.5783, 0.9488], ["Mo", "1a", 0.6256, 0.1046, 0.7973], ["Mo", "1a", 0.6986, 0.6783, 0.2946], ["Mo", "1a", 0.8297, 0.3207, 0.4617], ["Mo", "1a", 0.8336, 0.828, 0.4603], ["Mo", "1a", 0.9855, 0.969, 0.6293], ["O", "1a", 0.0165, 0.0045, 0.3827], ["O", "1a", 0.1429, 0.6636, 0.5452], ["O", "1a", 0.1533, 0.1386, 0.5397], ["O", "1a", 0.1871, 0.1774, 0.0598], ["O", "1a", 0.2448, 0.671, 0.037], ["O", "1a", 0.285, 0.8062, 0.7174], ["O", "1a", 0.3048, 0.3028, 0.7171], ["O", "1a", 0.3667, 0.3372, 0.2068], ["O", "1a", 0.3839, 0.8308, 0.2138], ["O", "1a", 0.4334, 0.4271, 0.8702], ["O", "1a", 0.4353, 0.9447, 0.8832], ["O", "1a", 0.5169, 0.5129, 0.3795], ["O", "1a", 0.5209, 0.9833, 0.3781], ["O", "1a", 0.6635, 0.6388, 0.5398], ["O", "1a", 0.669, 0.2385, 0.0394], ["O", "1a", 0.6732, 0.1302, 0.5451], ["O", "1a", 0.7193, 0.7012, 0.0522], ["O", "1a", 0.8004, 0.8049, 0.7126], ["O", "1a", 0.8113, 0.2712, 0.7142], ["O", "1a", 0.8473, 0.3733, 0.2117], ["O", "1a", 0.8662, 0.8442, 0.1999], ["O", "1a", 0.9507, 0.4314, 0.8821], ["O", "1a", 0.9544, 0.9426, 0.8735], ["O", "1a", 0.9993, 0.51, 0.3824]], "relaxed_in": "r²SCAN+U (U = 2.7 eV on Mo)", "starting_structure": "a calculated one from the Materials Project"}, "ground_state": {"method": "r²SCAN+U", "program": "dft", "energy_above_hull_meV_per_atom": 36, "magnetic_order": "antiferromagnetic"}, "notes_on_the_results": {"notes": ["Every transition is moved down by 0.08 eV, which makes the least direct gap 2.50 eV, as in HSE06. That is also its band gap.", "The transition across r²SCAN+U's least direct gap is forbidden or nearly so: its Kane energy 2|p|²/m is under 0.01 eV. The first transition at that point whose mean Kane energy is 1 eV or more lies 2.13 eV higher.", "Direct absorption that is under 1 per μm, but can still matter in a thick piece, begins at the least direct gap of 2.50 eV.", "Some polarisation reaches 1 per μm at 3.04 eV, and at 3.16 eV all of them do, a spread of 0.12 eV. The first polarisation lies at 42° from b and the last at 47° from b, 82° apart.", "Up to 10 eV, the mean ε₂, smoothed by 0.1 eV, has peaks of 3.3 at 4.8 eV and 6.6 at 7.9 eV.", "The mean index rises by 0.0868 from 656 to 486 nm, for an Abbe number of 15.8, which doesn't count, since the crystal absorbs at or near those wavelengths.", "Sunlight (AM1.5G) offers 6.2 mA/cm² above the band gap of 2.50 eV, of which a film 500 nm thick on a mirror, with no reflection at its front, absorbs 1.7. With only the radiative loss of a perfect absorber with that gap, a film's efficiency would be 3.4%.", "HSE06 can hold up moments and open a false gap in a compound of a 4d or 5d metal that is really a metal, as many ruthenates and molybdates are.", "The remaining notes are on the crystal's structure and ground state.", "The crystal's relaxation began in space group Cm with 42 atoms in the primitive cell, and didn't keep that symmetry.", "The crystal lies 36 meV per atom above another structure of this formula, one from the Materials Project in space group Fd-3m.", "A U works against bonds between atoms of Mo or W, and favours moments in their place: in our tests with r²SCAN, it removed the pairs of MoO₂'s measured structure, and took the real La₂Mo₂O₇ from 9 to 67 meV per atom above the hull. This crystal has such bonds, so its energy above the hull is probably too high. Here such atoms have moments and lie near enough to bond, so those moments, the structure and any gap may be false."]}, "run_times": {"this_property": ["HSE06 single point with band energies (84 atoms, 4 k-points, bands at 3 k-points, spin-polarised): 2.6 min on 32 vCPUs (AMD EPYC).", "PBEsol+U single point (84 atoms, 4 k-points, spin-polarised): 15 s on 16 vCPUs (AMD EPYC).", "HSE06 single point (84 atoms, 4 k-points, spin-polarised): 71 s on 32 vCPUs (AMD EPYC).", "r²SCAN+U single point with independent-particle optics (84 atoms, 36 k-points, 729 bands, k·p interpolation between the k-points, spin-polarised): 17 min on 16 vCPUs (AMD EPYC).", "r²SCAN+U single point with independent-particle optics (84 atoms, 36 k-points, 1 k-point for the optics, 244 empty bands, spin-polarised): 40 min on 16 vCPUs (AMD EPYC).", "Together these used 17 vCPU-hours."]}}